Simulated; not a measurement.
{"formula": "SrCa4Ir", "space_group": "Immm", "property": "electric field gradients and quadrupole couplings", "method": {"name": "r²SCAN", "program": "dft", "known_error": "These runs use's own PAW data, which differ from the ground state's."}, "notes": ["The gradients are for atoms at rest. Vzz is the tensor's principal value of largest size. A coupling is the size of eQVzz/h, for the isotope's tabulated quadrupole moment Q (Stone, IAEA, INDC(NDS)-0833, 2021). A site's number counts its element's sites in the structure's order.", "Spin–orbit coupling is left out, which can move the gradients at and beside Ir. In our tests it moved some heavy elements' by next to nothing, and Bi's in Bi₂Se₃ by over half."], "caution": "Some of these results are doubtful; see the notes after them.", "values": {"sites": {"Sr": {"Vzz_1e21_V_per_m2": -1.19, "asymmetry": 0.42, "isotope": "87Sr", "quadrupole_coupling_size_MHz": 8.76, "highest_NQR_line_MHz": 1.44}, "Ca1": {"Vzz_1e21_V_per_m2": 2.15, "asymmetry": 0.46, "isotope": "43Ca", "quadrupole_coupling_size_MHz": 2.12, "highest_NQR_line_MHz": 0.444}, "Ca2": {"Vzz_1e21_V_per_m2": 2.43, "asymmetry": 0.62, "isotope": "43Ca", "quadrupole_coupling_size_MHz": 2.4, "highest_NQR_line_MHz": 0.494}, "Ca3": {"Vzz_1e21_V_per_m2": -2.36, "asymmetry": 0.79, "isotope": "43Ca", "quadrupole_coupling_size_MHz": 2.33, "highest_NQR_line_MHz": 0.466}, "Ir": {"Vzz_1e21_V_per_m2": -23.1, "asymmetry": 0.41, "Vzz_axis": "along a (towards a neighbouring Ir)", "isotope": "191Ir", "quadrupole_coupling_size_MHz": 456, "highest_NQR_line_MHz": 234}}}, "structure": {"cell": {"a": 6.338, "b": 7.962, "c": 18.245}, "sites": [["Sr", "4i", 0, 0, 0.2074], ["Ca", "4g", 0, 0.2184, 0], ["Ca", "4j", 0.5, 0, 0.3608], ["Ca", "8l", 0, 0.2413, 0.4023], ["Ir", "4f", 0.2829, 0.5, 0]], "relaxed_in": "r²SCAN", "starting_structure": "a calculated one from the Alexandria database"}, "ground_state": {"method": "r²SCAN", "program": "dft", "energy_above_hull_meV_per_atom": null, "magnetic_order": null}, "notes_on_the_results": {"notes": ["By Löwdin's projections in the DFT code, Ir's d orbitals hold 8.31 electrons, and dxy + dx²−y² − (dxz + dyz)/2 − dz² is +0.13, with z along the axis of Vzz. These counts move charge from anions to cations, so they compare only between sites with like neighbours, and to about 0.03 electron. A positive imbalance makes Vzz more positive, but uneven p orbitals, which aren't counted, often outweigh it.", "The gradient at Ir is less sure than the known error says.", "At Sr, Ca1, Ca2 and Ca3, a coarser mesh of k-points may change the gradient by up to a quarter, or by 0.04 × 10²¹ V/m² where it is small.", "The remaining notes are on the crystal's structure and ground state.", "We don't give the energy above the hull, which is in doubt."]}, "run_times": {"this_property": ["r²SCAN single point with electric field gradients (12 atoms, 400 k-points): 96 s on 4 vCPUs (Intel Xeon).", "r²SCAN single point with electric field gradients on a coarser k-mesh as a check (12 atoms, 200 k-points): 54 s on 4 vCPUs (Intel Xeon).", "r²SCAN single point (12 atoms, 200 k-points): 12 s on 16 vCPUs (AMD EPYC).", "Together these used 13 vCPU-minutes."]}}